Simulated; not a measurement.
{"formula": "K5SnBi3", "space_group": "P2_1/c", "property": "refractive index and optical absorption", "method": {"name": "r²SCAN+rVV10 by independent particles, moved to HSE06's gap, without excitons, local fields, phonons or spin–orbit coupling", "program": "dft", "known_error": "In our test on PbTe, whose gap spin–orbit coupling nearly closes, this method falsely made it a solar cell of 28% efficiency."}, "notes": ["If p, d or f levels of Bi form a band edge, spin–orbit coupling mixes them, which can shrink the spread between polarisations.", "The onsets share the error of HSE06's gap. In our tests on 56 compounds of Tl, Pb or Bi, HSE06 without spin–orbit coupling missed the measured gap by 0.5 eV on average, and was usually too wide.", "The remaining notes are on the crystal's structure and ground state.", "Without spin–orbit coupling, the gap in r²SCAN+rVV10 of a compound of Pb, Bi or Po can be far wider than the real one, as it is in PbTe and Bi₂Te₃.", "With spin–orbit coupling a gap in r²SCAN+rVV10 is usually too narrow, so it needn't be nearer the real one than the gap without."], "caution": "Some of these results are doubtful; see the notes after them.", "values": {"refractive_index_at_long_wavelengths": 3.18, "electronic_permittivity": 10.1, "refractive_index_at_589_nm": 3.16, "refractive_index_at_589_nm_by_polarisation": {"at 18° from c": 2.95, "at 49° from a": 3.2, "along b": 3.43}, "birefringence_at_long_wavelengths": 0.044, "birefringence_at_589_nm": 0.481, "abbe_number": null, "onset_of_direct_absorption_at_1_per_μm_eV": 0.66, "onset_above_band_gap_eV": 0.2, "onset_of_direct_absorption_at_10_per_μm_eV": 1.26, "direct_absorption_at_589_nm_per_μm": 26, "efficiency_of_an_ideal_solar_cell_0.5_μm_thick_by_direct_absorption_percent": 11.7}, "structure": {"cell": {"a": 10.039, "b": 8.74, "c": 19.103, "beta": 121.48}, "sites": [["K", "4e", 0.0017, 0.1823, 0.4223], ["K", "4e", 0.0594, 0.5015, 0.7565], ["K", "4e", 0.2966, 0.4995, 0.5886], ["K", "4e", 0.3158, 0.1645, 0.7396], ["K", "4e", 0.4103, 0.5163, 0.077], ["Sn", "4e", 0.3377, 0.6465, 0.4114], ["Bi", "4e", 0.0731, 0.7358, 0.9192], ["Bi", "4e", 0.3487, 0.7393, 0.2679], ["Bi", "4e", 0.3525, 0.1942, 0.9333]], "relaxed_in": "r²SCAN+rVV10", "starting_structure": "a measured one from the Crystallography Open Database"}, "ground_state": {"method": "r²SCAN+rVV10", "program": "dft", "energy_above_hull_meV_per_atom": 7, "magnetic_order": "none"}, "notes_on_the_results": {"notes": ["Spin–orbit coupling takes much of HSE06's gap, so this spectrum, which lacks it, may be far from the real one.", "Every transition is moved up by 0.14 eV, which makes the least direct gap 0.46 eV, as in HSE06. That is also its band gap.", "The transition across r²SCAN+rVV10's least direct gap, at Γ, is allowed: its Kane energy 2|p|²/m is 1.58 eV, as a mean over polarisations.", "Some polarisation reaches 1 per μm at 0.48 eV, and at 0.92 eV all of them do, a spread of 0.44 eV. The first polarisation lies along b and the last at 18° from a, 90° apart.", "Up to 7 eV, the mean ε₂, smoothed by 0.1 eV, has peaks of 7.0 at 1.4 eV, 12 at 3.0 eV and 11 at 3.7 eV.", "Light of 589 nm lies above the direct gap, so the index there is the real part of a complex one, which we haven't tested and which can change fast with the wavelength. The mean index doesn't rise from 656 nm to 486, where it is 3.10 and 3.07, so it has no Abbe number.", "Sunlight (AM1.5G) offers 66.8 mA/cm² above the band gap of 0.46 eV, of which a film 500 nm thick on a mirror, with no reflection at its front, absorbs 61.9. With only the radiative loss of a perfect absorber with that gap, a film's efficiency would be 11.7%.", "Spin–orbit coupling, which is left out, leaves little or no band gap, and may move the onsets too. A solar cell's efficiency could be far from this one."]}, "run_times": {"this_property": ["HSE06 single point with band energies (36 atoms, 4 k-points, bands at 7 k-points): 79 s on 32 vCPUs (AMD EPYC).", "r²SCAN+rVV10 single point with independent-particle optics (36 atoms, 24 k-points, 445 bands, k·p interpolation between the k-points): 1.9 min on 16 vCPUs (AMD EPYC).", "r²SCAN+rVV10 single point with independent-particle optics (36 atoms, 24 k-points, 1 k-point for the optics, 49 empty bands): 85 s on 16 vCPUs (AMD EPYC).", "Together these used 96 vCPU-minutes."]}}